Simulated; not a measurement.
{"defect": "a vacancy of Si", "passivant": "4 H", "place": "0.9 Å into the Si₀.₇₅Ge₀.₂₅ from interface 1, strained Si₀.₇₅Ge₀.₂₅(001) under SiO₂", "stack": "SiO₂ on strained Si₀.₇₅Ge₀.₂₅(001)", "series": ["H at one Si vacancy (at Si104, a vacancy of Si) in a stack of SiO₂ on strained Si₀.₇₅Ge₀.₂₅(001), by the number of passivating atoms"], "model": "The clean cell has 208 atoms and is 10.9 × 10.9 Å in the plane. It repeats 18 Å of Si₀.₇₅Ge₀.₂₅ and 12 Å of amorphous SiO₂, with no vacuum. In the plane the Si₀.₇₅Ge₀.₂₅ has r²SCAN's lattice constant of Si (a = 5.444 Å). The alloy is ordered, but its atoms that bond to the film's anions are all Si, and so are those that bear H. Its band edges are those of a 16-atom cell of another order, which in r²SCAN lay within 0.06 eV (about 10% of the gap) of the mean of six random 64-atom ones. The film is one small, fully bonded network of about 2.2 g/cm³, which stands in for the glass. The channel's atoms with one, two and three bonds to O number 2, 5 and 2 at interface 1, and 2, 5 and 0 at interface 2. The cell has the bonds of a model of SiO₂ on Si(001). That is one of 48 networks that were annealed by switching bonds under a model of springs, with six H atoms on chosen sorts of site. The learned potential PET-MAD relaxed the lowest, and r²SCAN chose among eight for a low energy, a clean gap, a small field in the channel and a usual density. The cell was aged until 47 anneals and pushes with PET-MAD proposed nothing that r²SCAN put 0.01 eV lower. r²SCAN then relaxed its atoms and its period. A real interface has many local structures, and this is only one. The disorder of so small a cell leaves a built-in field of about 0.5 V/nm in the film, in HSE06, which shifts its levels with depth. The alloy's order has two planes of pure Si and two of half Ge in turn, which a trend with depth will follow. The three planes beside interface 2 have no Ge.", "method": "Plane-wave PAW DFT in our DFT code, with waves that fade out about a cutoff of 510 eV and end at 561, the one k-point (¼, ¼, ¼) and 0.01 eV of Gaussian smearing. The meta-GGA r²SCAN and the screened hybrid HSE06 each relaxed all the atoms, at a fixed lattice. The learned potential PET-MAD, which knows no charge, relaxed 72 starts of the bare defect and 58 with the passivant, and proposed their forms. Rough neutral single points, and then the relaxed states' orbitals, suggested which charges could be stable with the Fermi level between about -1.6 and 2.5 eV on HSE06's scale below. No charge past ±4 was tried, nor past ±2 in a cell that differs from the clean one only by an O atom or an added H. r²SCAN relaxed the likeliest forms, and any that were built by rule, with the charge 0, −1, −2 or −4 when bare and +4, +3, +2, +1 or 0 with the passivant. In each charge that the bare defect or the passivated one held, it also relaxed any new form among the lowest two that another learned potential found from those forms and 32 or more distortions. For the bare and the passivated defect that search had two rounds, whose starts and forms are counted together, repeats included. The second had more and other distortions, and handed up to twice as many forms to r²SCAN. HSE06 relaxed the lowest of them, and further starts. Each charge's lowest state was then solved again with a free spin and a search for lower electronic states. A charge counts only if it stays at the defect, and its periodic images are removed by this study's own solution of Komsa and Pasquarello's model for layered dielectrics. The single points are only of the charges that HSE06 holds. So small a cell can't show a shallow level. A layer's band edges are calculated apart, in the same functional on a k-mesh, and lined up by the potential at its inner atoms. They are the bulk material's, and lack a thin layer's confinement, though a monolayer's are those of the lone sheet. A crystal's have r²SCAN's shift from spin–orbit coupling, which nothing else has, and a glass's lie in the tails of its bands. No energy has vibrations or temperature.", "known_errors": "Against 10 measured activation energies of H₂'s reaction with dangling bonds and of the H's loss, with zero-point terms, HSE06 was 0.35 eV off on average (16% of their size). That missed our marks, but beat predicting no change between like cases. The others' mean misses were: HISS 0.36 eV (17%), r²SCAN 0.39 eV (18%). At the Si and Ge of a channel, its barriers counted from H₂ in the gas were on average 0.33 eV too low (21%), and its energies to free an H atom 0.48 eV too high (18%). Some of the measured barriers count from H₂ dissolved in the oxide, which could move that first error by 0.1 eV (6%) either way. Those are all in Si, SiGe, SiC or SiO₂, and no other material's, passivant's or step's energy was checked. r²SCAN's anharmonic X–H stretches were on average 2.6% from 12 measured ones, some of them on free surfaces. That failed our check, as it did no better between like cases than predicting no change. Against 10 measured levels of dangling bonds at Si and SiC under SiO₂, HSE06 was 0.58 eV off on average (28% of the gap). That failed our check, as it did no better between like cases than predicting no change. On Si its +1/0 levels were on average 0.31 eV too low (28%), and its 0/−1 levels 0.13 eV too high (12%). On SiC those of a C adatom over a second-layer C, which may not be the measured centre, were 2.01 eV too high (62%). Against 46 measured levels of main-group defects in bulk crystals, placed in the middle of such stacks' channels, HSE06 gave a value for 43, and was 0.13 eV off on average (7% of the gap). That missed our marks, but beat predicting no change between like cases. Against 24 measured levels of transition metals placed likewise, HSE06 was 0.18 eV off on average (13% of the gap). That passed our check. Against 9 measured levels in insulators, which are less surely assigned, HSE06 gave a value for 7, and was 0.54 eV off on average (8% of the insulator's calculated gap), mostly too low. That missed our marks, but beat predicting no change between like cases. Against 36 measured valence offsets at insulators, HSE06 was 0.73 eV off on average (36% of their size), mostly too low. That missed our marks, but beat predicting no change between like cases. HSE06's isotropic hyperfine couplings were a median of 22% from 9 measured ones. That missed our marks, but beat predicting no change between like cases. A 4×4 k-mesh moved r²SCAN's formation energies of seven defects by up to 0.03 eV (about 1%) in a stack on Si that is 12 Å wide, and a Si vacancy's by 0.18 eV (about 5%) in one of 11 Å. The search for forms had one round unless the method says two, and it can miss a lower one, above all in a glass. After one round, a harder search put some charge over 0.1 eV lower in r²SCAN in 18 of 70 random defects, by 0.55 eV on average (19% of those formation energies) and up to 1.3. After two, a third round did so in 8 of 50 others, by 0.47 eV on average (23% of those formation energies) and up to 1.0. A state with fewer than two unpaired electrons had our DFT code's light search for lower electronic states, and its standard one lowered none of 180 such states. In 139 defects, VASP's r²SCAN levels on the same structures differed by 0.02 eV on average (0.8% of the first layer's HSE06 gap). In 73 cases drawn at random, a wider search from another seed found a passivated form over 0.1 eV lower in r²SCAN for 21, by up to 3.44 eV (74% of its binding energy). In 69 cases, VASP's r²SCAN binding energy on the same structures differed by 0.03 eV on average (0.5%).", "notes": ["The lone interstitial: In HSE06's charge +1 it brings the new bonds Si55–H209 and Ge61–H209. In HSE06's charge −1 it brings the new bond Si64–H209.", "At a level outside the gap of Si₀.₇₅Ge₀.₂₅, one of the two charges would in time give its carrier to those bands. It stays at the defect here, since this thin cell's gap is wider or its own atoms hold it.", "Bare: In HSE06's charge 0 and −1 a neighbouring Si has moved into the vacant site and left its own, which makes another defect. So a level between such a charge and another joins two different defects.", "Bare: In HSE06 these atoms have left their sites in the clean stack, by up to 3.2 Å: in charge 0 and −1, O107; in charge −2, Si96, Ge103 and O107. The energies and levels of such a charge include that rearrangement.", "Bare: In HSE06's charge −2 the defect's rebonding has left Ge95 short of a bond, about 5 Å away and 2.0 Å into the Si₀.₇₅Ge₀.₂₅ from interface 1, strained Si₀.₇₅Ge₀.₂₅(001) under SiO₂. A carrier on such an atom counts as staying at the defect, but the place given and the model of the images don't follow it there. ", "With the passivant: In HSE06 these atoms have left their sites in the clean stack, by up to 2.3 Å: in charge +2 and +1, O196. The energies and levels of such a charge include that rearrangement."], "conventions": "Edges, levels and orbitals count from each functional's own valence edge of Si₀.₇₅Ge₀.₂₅, where that layer comes nearest to the bare defect, though a lone interstitial inside that layer counts from the edge at its own place. A built-in field makes that edge vary with depth, which moves any energy that changes the charge. A binding energy is what it takes to remove the passivant, and a reaction energy is negative where passivation gives energy off. An energy at an edge or at mid-gap has the Fermi level there in Si₀.₇₅Ge₀.₂₅, and each defect in its lowest held charge. Atoms keep their numbers in the clean stack, added ones follow those, and z runs across the layers. Each near atom is at its periodic image nearest the defect, so a bond may cross the cell's edge. An IAO charge is an atom's charge in our DFT code's intrinsic atomic orbitals.", "band_edges_eV": {"HSE06": {"Si₀.₇₅Ge₀.₂₅": {"valence": 0.0, "conduction": 0.91}, "amorphous SiO₂": {"valence": -3.75, "conduction": 3.73}}, "HISS": {"Si₀.₇₅Ge₀.₂₅": {"valence": 0.0, "conduction": 1.17}, "amorphous SiO₂": {"valence": -4.27, "conduction": 4.28}}, "TASK": {"Si₀.₇₅Ge₀.₂₅": {"valence": 0.0, "conduction": 0.84}, "amorphous SiO₂": {"valence": -3.57, "conduction": 4.93}}, "r²SCAN": {"Si₀.₇₅Ge₀.₂₅": {"valence": 0.0, "conduction": 0.57}, "amorphous SiO₂": {"valence": -3.15, "conduction": 3.22}}, "G₀W₀ from HSE06, in the bulk crystal, on HSE06's scale, with no like correction to the defect's levels": {"known_error": "G₀W₀'s edges aren't shown to be better than the hybrids'. It has no vertex terms or vibrations, its gap of Si is 1.41 eV, or 26% over the 1.12 measured at room temperature, and a start from r²SCAN made seven crystals' gaps 6 to 15% narrower.", "Si₀.₇₅Ge₀.₂₅": {"valence": -0.55, "conduction": 0.63}}}, "binding_energy_eV": {"against 4 free H atoms": {"with both in charge 0": {"HSE06": 9.21, "HISS": 9.54, "r²SCAN": 9.23}, "at the valence edge": {"HSE06": 9.21, "HISS": 9.54, "r²SCAN": 9.23}, "at mid-gap": {"HSE06": 9.21, "HISS": 9.54, "r²SCAN": 9.23}, "at the conduction edge": {"HSE06": 8.94, "HISS": 9.17, "r²SCAN": 9.12}}, "against 4 separate atoms of interstitial H, as found at one place 8.3 Å into the Si₀.₇₅Ge₀.₂₅": {"at the valence edge, where HSE06 gives that the charge +1": {"HSE06": 4.57, "r²SCAN": 5.04}, "at mid-gap, where HSE06 gives that the charge −1": {"HSE06": 6.39, "r²SCAN": 5.88}, "at the conduction edge, where HSE06 gives that the charge −1": {"HSE06": 4.29, "r²SCAN": 4.63}}}, "reaction_energy_at_mid-gap_eV": {"exchanging atoms with H₂ molecules": {"HSE06": -0.15, "HISS": -0.49, "r²SCAN": 0.1}}, "effect on the gap of Si₀.₇₅Ge₀.₂₅": {"bare, it has a deep level in the gap; with the passivant, it is neutral across the gap": ["HSE06", "HISS", "TASK", "r²SCAN"]}, "lowest_held_charges_as_the_Fermi_level_rises_through_that_gap": {"bare": {"HSE06": ["0", "−1"], "HISS": ["0", "−1"], "TASK": ["0", "−1"], "r²SCAN": ["0", "−1"]}, "passivated": {"HSE06": ["0"], "HISS": ["0"], "TASK": ["0"], "r²SCAN": ["0"]}}, "charge_transition_levels_eV": {"bare": {"−1/−2": {"HSE06": 1.06, "HISS": 1.26, "TASK": 1.21, "r²SCAN": 0.84}}, "passivated": {"+2/+1, which are never the lowest together in HSE06": {"HSE06": 0.49, "HISS": 0.64, "TASK": 0.19, "r²SCAN": 0.25}, "+2/0": {"HSE06": -0.22, "HISS": -0.08, "TASK": -0.53, "r²SCAN": -0.38}, "+1/0, which are never the lowest together in HSE06": {"HSE06": -0.93, "HISS": -0.79, "TASK": -1.24, "r²SCAN": -1.01}}}, "agreement_of_the_functionals": {"spread_of_the_binding_energy_at_mid-gap": "0.33 eV, or 4% of HSE06's binding energy", "all_give_the_reaction_with_the_elements_one_sign": false}, "bare_at_mid-gap_in_HSE06": [{"charge": "0", "net_spin_moment_mu_B": 0, "atoms": [{"atom": "O196", "bonds_angstrom": {"Si131": 1.628, "Si96": 1.631}, "bond_angles_degrees": [142.1], "iao_charge": -0.92, "iao_charge_in_the_clean_stack": -0.91}, {"atom": "O144", "bonds_angstrom": {"Si96": 1.64, "Si101": 1.65}, "bond_angles_degrees": [143.5], "iao_charge": -0.89, "iao_charge_in_the_clean_stack": -0.88}, {"atom": "Si96", "bonds_angstrom": {"O107": 1.63, "O196": 1.631, "O144": 1.64, "Ge103": 2.509}, "bond_angles_degrees": [96.5, 104.1, 105.4, 109.3, 113.5, 126.6], "iao_charge": 1.44, "iao_charge_in_the_clean_stack": -0.08}, {"atom": "Si89", "bonds_angstrom": {"O107": 1.673, "Si86": 2.339, "Si83": 2.345, "Si97": 2.387}, "bond_angles_degrees": [95.3, 101.4, 107.9, 110.0, 117.7, 123.9], "iao_charge": 0.47, "iao_charge_in_the_clean_stack": 0.47}, {"atom": "Si87", "bonds_angstrom": {"Si79": 2.327, "Si78": 2.343, "Ge93": 2.5}, "bond_angles_degrees": [103.4, 105.8, 106.0], "iao_charge": -0.03, "iao_charge_in_the_clean_stack": 0.02}, {"atom": "Si88", "bonds_angstrom": {"Si80": 2.332, "Si75": 2.351, "Ge91": 2.5}, "bond_angles_degrees": [102.3, 105.9, 110.0], "iao_charge": 0.03, "iao_charge_in_the_clean_stack": 0.03}, {"atom": "Si97", "bonds_angstrom": {"O197": 1.625, "O108": 1.644, "Si102": 2.383, "Si89": 2.387}, "bond_angles_degrees": [104.8, 108.2, 109.9, 110.4, 110.6, 112.8], "iao_charge": 1.04, "iao_charge_in_the_clean_stack": 1.44}, {"atom": "O107", "bonds_angstrom": {"Si96": 1.63, "Si89": 1.673}, "bond_angles_degrees": [139.5], "iao_charge": -0.89, "iao_charge_in_the_clean_stack": -0.92}], "distances_across_the_defect_angstrom": {"O196–Si96": 1.63, "O144–Si96": 1.64, "O196–O144": 2.67, "Si96–Si89": 3.1, "O144–Si89": 3.42, "O196–Si89": 3.8}, "new_bonds_angstrom": {"Si89–Si97": 2.39, "Si96–O107": 1.63, "Si96–O144": 1.64, "Si96–O196": 1.63}, "broken_bonds_angstrom": {"Si87–Si96": 3.54, "Si88–Si96": 3.93, "Si97–O107": 3.49}, "largest_move_of_a_host_atom_angstrom": {"within 5 Å": 3.05, "beyond": 0.16}, "localised_orbitals": [{"eV": 0.8, "spin": "both", "filling": 0.0, "share_on_the_near_atoms": 0.51, "largest_shares": {"Si88": 0.22, "Si87": 0.19, "Ge91": 0.05, "Ge93": 0.05}}], "included_correction_for_periodic_images_eV": 0.0}], "passivated_in_HSE06": [{"charge": "+2", "net_spin_moment_mu_B": 0, "atoms": [{"atom": "H209", "bonds_angstrom": {"Si131": 1.47}, "iao_charge": -0.21}, {"atom": "H210", "bonds_angstrom": {"Si101": 1.598, "Ge93": 1.682}, "bond_angles_degrees": [145.4], "iao_charge": -0.15}, {"atom": "H211", "bonds_angstrom": {"O144": 0.969}, "iao_charge": 0.39}, {"atom": "H212", "bonds_angstrom": {"Si89": 1.472}, "iao_charge": -0.11}, {"atom": "O196", "bonds_angstrom": {"Si89": 1.633, "Si96": 1.689}, "bond_angles_degrees": [150.5], "iao_charge": -0.87, "iao_charge_in_the_clean_stack": -0.91}, {"atom": "O144", "bonds_angstrom": {"H211": 0.969, "Si101": 1.596}, "bond_angles_degrees": [123.7], "iao_charge": -0.81, "iao_charge_in_the_clean_stack": -0.88}, {"atom": "Si96", "bonds_angstrom": {"O196": 1.689, "Si88": 2.347, "Si87": 2.352, "Ge103": 2.431}, "bond_angles_degrees": [101.9, 102.8, 108.1, 108.9, 115.4, 118.4], "iao_charge": 0.54, "iao_charge_in_the_clean_stack": -0.08}, {"atom": "Si89", "bonds_angstrom": {"H212": 1.472, "O196": 1.633, "O107": 1.731, "Si83": 2.298}, "bond_angles_degrees": [102.4, 102.7, 107.2, 111.3, 112.9, 118.7], "iao_charge": 1.04, "iao_charge_in_the_clean_stack": 0.47}], "distances_across_the_defect_angstrom": {"O196–Si89": 1.63, "O196–Si96": 1.69, "O196–O144": 2.68, "Si96–Si89": 3.21, "O144–Si96": 3.49, "O144–Si89": 3.49}, "new_bonds_angstrom": {"Si86–O107": 1.85, "Si89–O196": 1.63, "Si89–H212": 1.47, "Ge93–H210": 1.68, "Si96–O196": 1.69, "Si101–H210": 1.6, "Si131–H209": 1.47, "O144–H211": 0.97}, "broken_bonds_angstrom": {"Si86–Si89": 3.12, "Ge93–Si101": 3.13, "Si131–O196": 3.71}, "largest_move_of_a_host_atom_angstrom": {"within 5 Å": 2.24, "beyond": 0.49}, "included_correction_for_periodic_images_eV": 0.11}, {"charge": "+1", "net_spin_moment_mu_B": 1, "atoms": [{"atom": "H209", "bonds_angstrom": {"Si131": 1.469}, "iao_charge": -0.21}, {"atom": "H210", "bonds_angstrom": {"Si101": 1.493}, "iao_charge": -0.15}, {"atom": "H211", "bonds_angstrom": {"O144": 0.962}, "iao_charge": 0.38}, {"atom": "H212", "bonds_angstrom": {"Si89": 1.472}, "iao_charge": -0.12}, {"atom": "O196", "bonds_angstrom": {"Si89": 1.629, "Si96": 1.683}, "bond_angles_degrees": [149.8], "iao_charge": -0.88, "iao_charge_in_the_clean_stack": -0.91}, {"atom": "O144", "bonds_angstrom": {"H211": 0.962, "Si101": 1.62}, "bond_angles_degrees": [122.1], "iao_charge": -0.82, "iao_charge_in_the_clean_stack": -0.88}, {"atom": "Si96", "bonds_angstrom": {"O196": 1.683, "Si88": 2.347, "Si87": 2.348, "Ge103": 2.425}, "bond_angles_degrees": [102.4, 103.8, 108.0, 108.5, 114.1, 118.8], "iao_charge": 0.55, "iao_charge_in_the_clean_stack": -0.08}, {"atom": "Si89", "bonds_angstrom": {"H212": 1.472, "O196": 1.629, "O107": 1.727, "Si83": 2.307}, "bond_angles_degrees": [102.0, 102.8, 108.3, 111.7, 111.9, 118.5], "iao_charge": 1.05, "iao_charge_in_the_clean_stack": 0.47}], "distances_across_the_defect_angstrom": {"O196–Si89": 1.63, "O196–Si96": 1.68, "O196–O144": 2.8, "Si96–Si89": 3.2, "O144–Si96": 3.55, "O144–Si89": 3.65}, "new_bonds_angstrom": {"Si86–O107": 1.85, "Si89–O196": 1.63, "Si89–H212": 1.47, "Si96–O196": 1.68, "Si101–H210": 1.49, "Si131–H209": 1.47, "O144–H211": 0.96}, "broken_bonds_angstrom": {"Si86–Si89": 3.11, "Ge93–Si101": 3.0, "Si131–O196": 3.76}, "largest_move_of_a_host_atom_angstrom": {"within 5 Å": 2.28, "beyond": 0.74}, "hirshfeld_spins": {"Ge93": 0.41, "Si101": 0.09, "Si87": 0.07}, "hyperfine_couplings_MHz": [{"atom": "Ge93", "isotope": "Ge-73", "isotropic": -117.3, "principal_values": [-165.3, -94.1, -92.7]}, {"atom": "H210", "isotope": "H-1", "isotropic": 95.0, "principal_values": [86.9, 90.6, 107.7]}, {"atom": "Si101", "isotope": "Si-29", "isotropic": -69.5, "principal_values": [-78.7, -65.9, -64.1]}, {"atom": "Si79", "isotope": "Si-29", "isotropic": -45.5, "principal_values": [-55.4, -41.6, -39.5]}], "localised_orbitals": [{"eV": -0.28, "spin": "up", "filling": 1.0, "share_on_the_near_atoms": 0.54, "largest_shares": {"Ge93": 0.32, "H210": 0.1, "Si87": 0.07, "Si79": 0.05}}], "included_correction_for_periodic_images_eV": 0.02}, {"charge": "0", "net_spin_moment_mu_B": 0, "atoms": [{"atom": "H209", "bonds_angstrom": {"O196": 0.961}, "iao_charge": 0.4}, {"atom": "H210", "bonds_angstrom": {"O144": 0.964}, "iao_charge": 0.4}, {"atom": "H211", "bonds_angstrom": {"Si96": 1.466}, "iao_charge": -0.1}, {"atom": "H212", "bonds_angstrom": {"Si89": 1.473}, "iao_charge": -0.15}, {"atom": "O196", "bonds_angstrom": {"H209": 0.961, "Si131": 1.624}, "bond_angles_degrees": [122.6], "iao_charge": -0.86, "iao_charge_in_the_clean_stack": -0.91}, {"atom": "O144", "bonds_angstrom": {"H210": 0.964, "Si101": 1.637}, "bond_angles_degrees": [114.5], "iao_charge": -0.84, "iao_charge_in_the_clean_stack": -0.88}, {"atom": "Si96", "bonds_angstrom": {"H211": 1.466, "Si87": 2.344, "Si88": 2.346, "Ge103": 2.386}, "bond_angles_degrees": [100.9, 102.0, 110.7, 111.8, 112.7, 117.2], "iao_charge": 0.14, "iao_charge_in_the_clean_stack": -0.08}, {"atom": "Si89", "bonds_angstrom": {"H212": 1.473, "O107": 1.637, "Si83": 2.3, "Si86": 2.328}, "bond_angles_degrees": [101.6, 102.7, 105.4, 113.0, 113.3, 118.5], "iao_charge": 0.68, "iao_charge_in_the_clean_stack": 0.47}], "distances_across_the_defect_angstrom": {"O196–O144": 2.92, "O196–Si96": 3.41, "O144–Si96": 3.65, "O144–Si89": 3.67, "Si96–Si89": 3.82, "O196–Si89": 4.09}, "new_bonds_angstrom": {"Si89–H212": 1.47, "Si96–H211": 1.47, "O144–H210": 0.96, "O196–H209": 0.96}, "largest_move_of_a_host_atom_angstrom": {"within 5 Å": 0.58, "beyond": 0.4}, "included_correction_for_periodic_images_eV": 0.0, "near_atoms_angstrom": {"H209": [0.56, -0.35, 0.87], "H212": [1.11, 0.34, -0.61], "H211": [-0.13, -0.65, -1.18], "O196": [0.25, -1.07, 1.43], "O144": [-1.19, 1.3, 0.5], "H210": [-1.6, 0.73, 1.17], "Si96": [-1.1, -1.64, -1.65], "Si89": [1.65, 1.0, -1.81], "Si131": [1.23, -2.25, 1.96], "Si101": [-2.22, 2.34, -0.23], "O197": [1.89, 2.25, 1.39], "Ge103": [-2.3, -2.62, 0.17], "O107": [2.67, 2.1, -1.15], "O190": [2.51, -2.48, 1.01], "Si86": [0.22, 2.33, -3.08], "Si87": [-2.51, -0.31, -2.96], "Si97": [2.36, 3.11, 0.1], "O174": [-3.37, 0.01, 2.1], "O173": [0.02, 2.16, 3.36], "O204": [1.77, -1.8, 3.42], "Si88": [0.25, -3.07, -2.93], "Si83": [2.98, -0.37, -3.08], "Si105": [-3.97, -1.29, 1.25], "O171": [-2.93, 3.28, 0.9], "O169": [-2.26, 0.98, 4.22], "Si135": [-3.68, 0.54, 3.61]}}], "hydrogen's_vibrations_in_r²SCAN": {"charge": "0", "stretches_with_only_that_bond's_atoms_moving_per_cm": [{"bond": "O144–H210", "length_angstrom": 0.967, "with_H": {"harmonic": 3719, "anharmonic_fundamental": 3532}, "with_D": {"harmonic": 2707, "anharmonic_fundamental": 2608}}, {"bond": "Si89–H212", "length_angstrom": 1.475, "with_H": {"harmonic": 2256, "anharmonic_fundamental": 2196}, "with_D": {"harmonic": 1624, "anharmonic_fundamental": 1592}}], "harmonic_modes_of_its_H_with_all_other_atoms_held_per_cm": [319, 456, 495, 569, 615, 718, 849, 873, 2224, 2295, 3608, 3615], "their_zero_point_energy_eV": {"H": 1.031, "D": 0.73}}, "higher_forms_with_the_passivant": {"charge +2": {"r²SCAN": [{"eV_higher": 0.5, "net_spin_moment_mu_B": 0, "new_bonds_angstrom": {"Si86–O107": 1.85, "Si89–O196": 1.6, "Si89–H212": 1.47, "Ge93–H210": 1.69, "Si96–O144": 1.6, "Si96–O196": 1.64, "Si101–H210": 1.57, "Si101–H211": 1.48, "Ge103–O144": 1.79, "Si131–H209": 1.46}, "broken_bonds_angstrom": {"Si86–Si89": 3.08, "Ge93–Si101": 3.16, "Si96–Ge103": 3.16, "Si101–O144": 4.5, "Si131–O196": 3.96}}, {"eV_higher": 0.56, "net_spin_moment_mu_B": 0, "new_bonds_angstrom": {"Si86–O107": 1.87, "Si89–H211": 1.56, "Si89–H212": 1.47, "O144–H210": 0.97, "O196–H209": 0.96}, "broken_bonds_angstrom": {"Si86–Si89": 3.1}}, {"eV_higher": 1.07, "net_spin_moment_mu_B": 0, "new_bonds_angstrom": {"Si86–O107": 1.88, "Si89–H211": 1.56, "Si89–H212": 1.47, "Si96–O196": 1.6, "Si96–H211": 1.74, "Ge103–O196": 1.83, "Si131–H209": 1.47, "O144–H210": 0.97}, "broken_bonds_angstrom": {"Si86–Si89": 3.09, "Si96–Ge103": 3.09, "Si131–O196": 3.25}}, {"eV_higher": 1.28, "net_spin_moment_mu_B": 0, "new_bonds_angstrom": {"Si89–H211": 1.57, "O107–H212": 0.98, "O144–H210": 0.97, "O196–H209": 0.96}}, {"eV_higher": 1.83, "net_spin_moment_mu_B": 0, "new_bonds_angstrom": {"Si88–H209": 1.5, "Si89–Si97": 2.37, "Si96–O107": 1.63, "Si96–O144": 1.9, "O144–H210": 1.0, "O196–H211": 0.97, "O197–H212": 0.99}, "broken_bonds_angstrom": {"Si88–Si96": 3.56, "Si97–O107": 3.42}}, {"eV_higher": 4.19, "net_spin_moment_mu_B": 0, "new_bonds_angstrom": {"Si87–Ge103": 2.41, "Si88–Ge103": 2.39, "Si89–Ge103": 2.55, "Si96–Si105": 2.38, "Si96–Si125": 2.38, "Si96–O196": 1.71, "Si125–O200": 1.86, "O144–H209": 0.97, "O190–H210": 0.98, "O191–H212": 0.97, "O197–H211": 0.98}, "broken_bonds_angstrom": {"Si87–Si96": 4.1, "Si88–Si96": 4.03, "Ge95–Ge103": 4.03, "Ge103–Si105": 3.96, "Ge103–Si125": 4.7, "Si125–O191": 3.45}}]}, "charge +1": {"HSE06": [{"eV_higher": 0.04, "net_spin_moment_mu_B": 1, "new_bonds_angstrom": {"Si86–O107": 1.84, "Si89–H211": 1.51, "Si89–H212": 1.48, "O144–H210": 0.97, "O196–H209": 0.96}, "broken_bonds_angstrom": {"Si86–Si89": 3.12}}], "r²SCAN": [{"eV_higher": 0.11, "net_spin_moment_mu_B": 1, "new_bonds_angstrom": {"Si86–O107": 1.84, "Si89–H211": 1.52, "Si89–H212": 1.48, "O144–H210": 0.97, "O196–H209": 0.96}, "broken_bonds_angstrom": {"Si86–Si89": 3.12}}, {"eV_higher": 0.83, "net_spin_moment_mu_B": 1, "new_bonds_angstrom": {"Si89–H211": 1.55, "O107–H212": 0.98, "O144–H210": 0.97, "O196–H209": 0.96}}]}, "charge 0": {"r²SCAN": [{"eV_higher": 1.02, "net_spin_moment_mu_B": 0, "new_bonds_angstrom": {"Si86–O107": 1.87, "Si89–O196": 1.63, "Si89–H212": 1.47, "Si96–O196": 1.68, "Si101–H210": 1.51, "Si131–H209": 1.47, "O144–H211": 0.96}, "broken_bonds_angstrom": {"Si86–Si89": 3.13, "Si131–O196": 3.73}}, {"eV_higher": 1.5, "net_spin_moment_mu_B": 0, "new_bonds_angstrom": {"Si86–O107": 1.82, "Si89–H211": 1.49, "Si89–H212": 1.47, "O144–H210": 0.96, "O196–H209": 0.99}, "broken_bonds_angstrom": {"Si86–Si89": 3.19}}]}}, "charges_tried_and_not_held_with_the_passivant": {"r²SCAN": {"+4": "a hole lay in the stack's own filled states, wholly or in part", "+3": "a hole lay in the stack's own filled states, wholly or in part"}}, "binding_energy_in_a_second_code_eV": {"about": "r²SCAN single points on the same structures, against 4 free H atoms, with both cells in charge 0 and no correction for their images.", "VASP 6.6.1": 9.26, "our DFT code": 9.23}, "run_times": ["r²SCAN relaxation in our DFT code, 64 runs (207 to 209 atoms): 37 to 760 s each on 16 vCPUs (AMD EPYC, AMD EPYC 9755, AMD EPYC 9R45, Intel Xeon, Intel Xeon 6975P-C, Intel Xeon Platinum 8488C).", "search of the defect's forms with the learned potential PET-MAD, 6 runs (207 to 211 atoms): 221 to 531 s each on 16 vCPUs (AMD EPYC, Intel Xeon).", "r²SCAN single point with a search for lower states in our DFT code, 7 runs (207 to 209 atoms): 89 to 239 s each on 16 vCPUs (AMD EPYC, AMD EPYC 9755, AMD EPYC 9R45, Intel Xeon 6975P-C).", "r²SCAN rough single points on the proposed forms in our DFT code, 16 runs (207 to 211 atoms): 52 to 205 s each on 16 vCPUs (AMD EPYC, AMD EPYC 9755, Intel Xeon, Intel Xeon 6975P-C).", "relaxations with a learned potential, and not DFT, 18 runs (207 to 211 atoms): 5 to 19 s each on one shared H100.", "HSE06 relaxation in our DFT code, 11 runs (207 to 209 atoms): 219 to 1,357 s each on 16 vCPUs (AMD EPYC, AMD EPYC 9755, AMD EPYC 9R45, Intel Xeon, Intel Xeon 6975P-C).", "HSE06 single point with a search for lower states in our DFT code, 4 runs (208 to 211 atoms): 30 to 34 s each on one H100.", "HSE06 single point with a search for lower states in our DFT code, 6 runs (207 to 209 atoms): 488 to 1,226 s each on 32 vCPUs (AMD EPYC, AMD EPYC 9755, Intel Xeon).", "HISS single point with a search for lower states in our DFT code, 3 runs (207 atoms): 510 to 951 s each on 32 vCPUs (AMD EPYC, AMD EPYC 9755, Intel Xeon).", "HISS single point with a search for lower states in our DFT code (208 atoms): 58 s on one H200.", "TASK single point with a search for lower states in our DFT code, 4 runs (207 to 208 atoms): 91 to 315 s each on 16 vCPUs (AMD EPYC, AMD EPYC 9755, Intel Xeon 6975P-C).", "r²SCAN relaxation in our DFT code, 31 runs (208 to 211 atoms): 10 to 34 s each on one H100.", "r²SCAN single point with a search for lower states in our DFT code, 3 runs (211 atoms): 11 to 13 s each on one H100.", "HSE06 relaxation in our DFT code, 5 runs (211 atoms): 15 to 41 s each on one H100.", "HISS single point with a search for lower states in our DFT code, 3 runs (211 atoms): 44 to 52 s each on one H100.", "TASK single point with a search for lower states in our DFT code, 3 runs (211 atoms): 10 to 15 s each on one H100.", "r²SCAN displacements of hydrogen in our DFT code (211 atoms): 1,316 s on 16 vCPUs (Intel Xeon 6975P-C)."]}